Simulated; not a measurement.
{"formula": "Rb2TaSeCl5", "space_group": "I4mm", "property": "refractive index and optical absorption", "method": {"name": "r²SCAN+rVV10 by independent particles, moved to HSE06's gap, without excitons, local fields, phonons or spin–orbit coupling", "program": "dft", "known_error": "In our tests on 54 crystals with direct gaps over 1.2 eV, it missed the refractive index measured below the gap by 3% on average, while Abbe numbers were about a quarter too high, and absorption near the edge was often only half the measured."}, "notes": ["The onsets share the error of HSE06's gap. We have no test on such crystals, and in our tests on other compounds of early transition metals HSE06 was usually wider than the measured gap, mostly an edge of absorption, by 0.4 to 1.0 eV.", "The remaining notes are on the crystal's structure and ground state.", "The gap of a halide in r²SCAN+rVV10 is typically 25 to 35% too narrow, by our tests.", "With spin–orbit coupling a gap in r²SCAN+rVV10 is usually too narrow, so it needn't be nearer the real one than the gap without."], "caution": "Some of these results are doubtful; see the notes after them.", "values": {"refractive_index_at_long_wavelengths": 1.97, "electronic_permittivity": 3.89, "refractive_index_at_589_nm": 2.08, "refractive_index_at_589_nm_by_polarisation": {"across c": 1.95, "along c": 2.3}, "birefringence_at_long_wavelengths": 0.247, "birefringence_at_589_nm": 0.354, "abbe_number": 11, "onset_of_direct_absorption_at_1_per_μm_eV": 3.3, "onset_above_band_gap_eV": 0.47, "onset_of_direct_absorption_at_10_per_μm_eV": 3.36, "direct_absorption_at_589_nm_per_μm": 0, "efficiency_of_an_ideal_solar_cell_0.5_μm_thick_by_direct_absorption_percent": 2.8}, "structure": {"cell": {"a": 7.017, "c": 10.267}, "sites": [["Rb", "4b", 0, 0.5, 0], ["Ta", "2a", 0, 0, 0.2285], ["Se", "2a", 0, 0, 0.001], ["Cl", "2a", 0, 0, 0.4804], ["Cl", "8c", 0.2404, 0.2404, 0.2529]], "relaxed_in": "r²SCAN+rVV10", "starting_structure": "a calculated one from the Alexandria database"}, "ground_state": {"method": "r²SCAN+rVV10", "program": "dft", "energy_above_hull_meV_per_atom": 0, "magnetic_order": "none"}, "notes_on_the_results": {"notes": ["Every transition is moved up by 0.72 eV, which makes the least direct gap 2.83 eV, as in HSE06. That is also its band gap.", "The transition across r²SCAN+rVV10's least direct gap, at Γ, is weak: its Kane energy 2|p|²/m is 0.04 eV, as a mean over polarisations (0.05 across c and 0.00 along c). That is summed over the 2 transitions within about 0.03 eV of the lowest. The first transition at that point whose mean Kane energy is 1 eV or more lies 0.51 eV higher.", "Direct absorption that is under 1 per μm, but can still matter in a thick piece, begins at the least direct gap of 2.83 eV.", "Some polarisation reaches 1 per μm at 3.27 eV, and at 3.42 eV all of them do, a spread of 0.14 eV. By axis, it is first reached at 3.42 eV across c and 3.27 eV along c.", "Up to 10 eV, the mean ε₂, smoothed by 0.1 eV, has 6 peaks, of which the lowest in energy and the most prominent are 4.2 at 3.9 eV, 4.5 at 4.8 eV, 3.0 at 6.7 eV and 4.2 at 9.6 eV.", "Sunlight (AM1.5G) offers 2.9 mA/cm² above the band gap of 2.83 eV, of which a film 500 nm thick on a mirror, with no reflection at its front, absorbs 1.2. With only the radiative loss of a perfect absorber with that gap, a film's efficiency would be 2.8%.", "Spin–orbit coupling, which is left out, narrows the least direct gap by 0.11 eV, and may move the onsets by as much. The Abbe number would be lower, with the edge so near to blue light."]}, "run_times": {"this_property": ["HSE06 single point with band energies (9 atoms, 75 k-points, bands at 5 k-points): 41 s on 16 vCPUs (Intel Xeon).", "r²SCAN+rVV10 single point with independent-particle optics (9 atoms, 75 k-points, 92 bands, k·p interpolation between the k-points): 74 s on 4 vCPUs (Intel Xeon).", "r²SCAN+rVV10 single point with independent-particle optics (9 atoms, 75 k-points, 1 k-point for the optics, 22 empty bands): 24 s on 4 vCPUs (Intel Xeon).", "Together these used 17 vCPU-minutes."]}}